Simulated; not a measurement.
{"series": "A vacancy on O's site in monoclinic HfO2, at 4e (0.4295, 0.1655, 0.6568), at each charge, as a scatterer of heat", "what_changes": "the charge", "about": "These values are gathered from the members' own records, and the series may have further members that aren't given here. A pair of members is compared in the methods that have both. The methods disagree on it if two put it in opposite orders, each by more than any stated margin, and it's otherwise too close to tell if one is within that margin. Signs are counted likewise. A percentage is null where the mean size is within the margin. Agreement between methods doesn't show that they're right.", "quantities": [{"quantity": "the thermal resistivity that 1e20 defects per cm³ add at 300 K, in m K/kW", "methods_and_checks": ["Each value is from VASP's force constants in that method, our T-matrix for one defect, and phono3py's Boltzmann equation, with our own sum over the three lowest branches. HSE06 and PBEsol take part of their force constants from r²SCAN, so the three aren't independent. Scattering by free carriers is left out, and for dopants that give them the measured added resistivity is typically four times r²SCAN's. For other impurities r²SCAN's is typically off by a factor of 1.6, either way. Both missed our pass mark of 1.5. Defects nearly always lower the conductivity, so the tally of signs says little here."], "members": [{"member": "a charge of +2", "r²SCAN": 16.3, "HSE06": 16.6, "PBEsol": 16.0}, {"member": "a charge of 0", "r²SCAN": 10.2, "HSE06": 10.0, "PBEsol": 10.5}], "agreement": {"all methods": {"on_each_member's_sign": {"agree": 2, "disagree": 0}, "on_each_pair's_order": {"agree": 1, "disagree": 0}}, "HSE06 against r²SCAN": {"on_each_member's_sign": {"agree": 2, "disagree": 0}, "on_each_pair's_order": {"agree": 1, "disagree": 0}, "mean_difference": 0.05, "mean_absolute_difference_as_percent_of_the_mean_size": 1.9, "mean_absolute_difference_in_changes_between_members_as_percent_of_their_mean_size": 8.2}, "PBEsol against r²SCAN": {"on_each_member's_sign": {"agree": 2, "disagree": 0}, "on_each_pair's_order": {"agree": 1, "disagree": 0}, "mean_difference": 0.0, "mean_absolute_difference_as_percent_of_the_mean_size": 2.3, "mean_absolute_difference_in_changes_between_members_as_percent_of_their_mean_size": 9.8}}}, {"quantity": "the fall in the conductivity, as a mean over directions, at 300 K with 1e20 defects per cm³, in per cent", "methods_and_checks": ["Each value is from VASP's force constants in that method, our T-matrix for one defect, and phono3py's Boltzmann equation, with our own sum over the three lowest branches. HSE06 and PBEsol take part of their force constants from r²SCAN, so the three aren't independent. Scattering by free carriers is left out, and for dopants that give them the measured added resistivity is typically four times r²SCAN's. For other impurities r²SCAN's is typically off by a factor of 1.6, either way. Both missed our pass mark of 1.5. Defects nearly always lower the conductivity, so the tally of signs says little here."], "members": [{"member": "a charge of +2", "r²SCAN": 17.6, "HSE06": 17.8, "PBEsol": 17.5}, {"member": "a charge of 0", "r²SCAN": 11.8, "HSE06": 11.6, "PBEsol": 12.2}], "agreement": {"margin": 1.0, "all methods": {"on_each_member's_sign": {"agree": 2, "disagree": 0}, "on_each_pair's_order": {"agree": 1, "disagree": 0}}, "HSE06 against r²SCAN": {"on_each_member's_sign": {"agree": 2, "disagree": 0}, "on_each_pair's_order": {"agree": 1, "disagree": 0}, "mean_difference": 0.0, "mean_absolute_difference_as_percent_of_the_mean_size": 1.4, "mean_absolute_difference_in_changes_between_members_as_percent_of_their_mean_size": 6.9}, "PBEsol against r²SCAN": {"on_each_member's_sign": {"agree": 2, "disagree": 0}, "on_each_pair's_order": {"agree": 1, "disagree": 0}, "mean_difference": 0.15, "mean_absolute_difference_as_percent_of_the_mean_size": 1.7, "mean_absolute_difference_in_changes_between_members_as_percent_of_their_mean_size": 8.6}}}]}